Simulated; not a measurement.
{"step": "Ru(chd)(CO)3* → Ru(chd)(CO)2* + CO*", "abbreviations": {"chd": "1,3-cyclohexadiene, C6H8"}, "face": "Ru(0001)", "about": "Part of a network of reactions for the thermal atomic layer deposition of Ru on itself. The slab was cut from the crystal at rev-vdW-DF2's lattice (a = 2.711, c = 4.276 Å), and is 6.4 Å thick, with its lowest 50% of atoms held. In rev-vdW-DF2's tests of this slab with Cl, CO and an adatom, a finer k-mesh than the energies' moved an energy of adsorption by up to 0.01 eV (0.5%), a wider cell (where the site was the same) by 0.01 eV (0.6%), and more held layers by 0.07 eV (3.3%), where the percentages are of those energies' mean size.", "method": "Plane-wave PAW DFT in our DFT code. rev-vdW-DF2 made the structures and vibrations, from starts that learned potentials proposed, and r²SCAN+rVV10, optB88-vdW and RPBE are single points on those structures. optB88-vdW is close kin to rev-vdW-DF2, so their agreement shows little, and RPBE has no dispersion, so it binds large fragments too weakly. A star marks what is adsorbed. Each fragment is alone in its cell on a clean face, where a film that grows is crowded and rough. Energies are electronic, with no zero-point energy unless they say so. The slab is Ru100, with its lowest 50 atoms held, in a cell of 1.59 nm² by 25 Å, with a dipole correction. Its k-mesh is 2×2 shifted for structures and 3×3 shifted for energies, which are extrapolated from a Gaussian smearing of 0.2 eV. Each energy had a search for lower electronic states. rev-vdW-DF2's also tested for a magnet, and the other methods have spin only where it found one. Wavenumbers are with the slab held still, so by the reduced mass the stretch of a bond to one of its atoms is too low, by up to about half where that atom is much the lighter. Reactants and products are each at their lowest found, and apart, from runs that aren't among those timed here. For a metal complex that any cycle doses, a whole silane, H2, O2, O3 and N2O, that is only among the forms in which it lands from the gas. Free molecules and solids were relaxed in rev-vdW-DF2 too, in cells and meshes of their own, and each method has one cutoff for them and the slab. Atoms count as bonded within 1.22 times the sum of their covalent radii plus 0.1 Å, and hollows of different stacking aren't told apart.", "search": "The learned potential PET-MAD began 18 scans and 40 guesses with the bonds half made, and refined the lowest, which it also tried at 24 other places. Another learned potential climbed from 32 copies of the lowest tops. DFT tried 4 of the lowest paths, and a lower one may exist. Moves between sites and conformers are taken to be faster than the step. One calculator jumped between all these structures, which is the likely cause of any warning on its trajectory's energy.", "known_errors": ["Against 15 barriers of small molecules on Ru, Rh, Ir and NiAl, derived from measurements (three are those of functionals that match molecular beams, one of them RPBE), the mean absolute error was 0.41 eV (46% of the mean size) in rev-vdW-DF2, 0.50 (55%) in r²SCAN+rVV10, 0.35 (39%) in optB88-vdW and 0.16 (18%) in RPBE. On average rev-vdW-DF2 put the 7 from the gas 0.56 eV (77%) too low, the 5 splittings on the surface 0.29 eV (31%) too low and the 3 recombinations 0.28 eV (22%) too high. In rev-vdW-DF2, 29 differences between them of over 0.2 eV (0.87 on average) were 58% off, and 86% had the right sign. So rev-vdW-DF2 missed our pass mark (0.2 eV and 25%, with differences under 50% off and 85% right in sign). RPBE met it. Trends between faces are barely tested. No measured case had a halogen, a precursor or a large ligand, or was on Mo or a silicide.", "In all 26 whole reactions that were checked against tabulated enthalpies (of metal halides, carbonyls and RuO₄), all four methods put the way from the gaseous precursor to the film too far uphill, by a mean 1.6 to 1.9 eV a molecule (47% to 57% of the mean size). Their spread doesn't show this error, and how it's shared among the steps is unknown.", "A random 162 steps were searched again on PET-MAD alone, about three times as hard and from another seed. In rev-vdW-DF2 its top was over 0.1 eV lower (about 14% of a typical barrier) in 24, and that much higher in 11. Only 10 of the lower ones were converged saddles that lead to the products, and those were at most 0.5 eV lower.", "As a test of the program alone, VASP made r²SCAN+rVV10 single points on the same structures for 1099 steps of smaller fragments without spin. Its barriers differed from our DFT code's by a mean 0.004 eV (0.6% of their mean size), and by at most 0.03."], "outcome": "The top is a saddle that was converged on DFT's forces, with a negative curvature along its mode. DFT relaxations from its two sides gave the structures before and after it. Those could stop at 0.05 eV/Å, so either may be a shelf and no true minimum.", "top_above_the_reactants_eV": {"rev-vdW-DF2": 0.2, "r²SCAN+rVV10": 0.23, "optB88-vdW": 0.11, "RPBE": 0.14, "range": "0.12 eV, 71% of their mean size (0.12 eV without RPBE)"}, "top_above_the_free_molecule_eV": {"rev-vdW-DF2": -3.53, "r²SCAN+rVV10": -4.16, "optB88-vdW": -3.34, "RPBE": -1.05, "range": "3.11 eV, 103% of their mean size (0.82 eV without RPBE)", "signs": "agree"}, "reaction_energy_eV": {"rev-vdW-DF2": -0.52, "r²SCAN+rVV10": -0.49, "optB88-vdW": -0.64, "RPBE": -0.77, "range": "0.28 eV, 46% of their mean size (0.15 eV without RPBE)", "signs": "agree"}, "rates": {"about": "By transition-state theory, at kT/h over the highest in free energy of the top and the two sides, with no tunnelling, diffusion or count of equivalent paths. Where two fragments meet, a constant is per site, and is to be multiplied by both coverages. The adsorbate's atoms vibrate harmonically on a rigid slab, with imaginary modes and those under 50 cm⁻¹ raised to that, which understates the entropy of what is loosely bound.", "°C": [200, 300, 400], "forward": {"rev-vdW-DF2_zero_point_change_to_the_top_eV": -0.02, "rev-vdW-DF2_prefactor_over_the_top_at_300_°C_per_s": "9.9e+12", "log10_rate_constant_per_s": {"rev-vdW-DF2": [11.0, 11.4, 11.7], "r²SCAN+rVV10": [10.7, 11.2, 11.5], "optB88-vdW": [12.0, 12.2, 12.4], "RPBE": [11.6, 11.9, 12.1], "range": [1.3, 1.0, 0.9], "range_without_RPBE": [1.3, 1.0, 0.9]}}, "backward": {"rev-vdW-DF2_zero_point_change_to_the_top_eV": 0.0, "rev-vdW-DF2_prefactor_over_the_top_at_300_°C_per_s": "4.5e+11", "log10_rate_constant_per_s": {"rev-vdW-DF2": [4.0, 5.3, 6.2], "r²SCAN+rVV10": [4.0, 5.3, 6.2], "optB88-vdW": [3.7, 5.1, 6.0], "RPBE": [1.9, 3.6, 4.8], "range": [2.1, 1.7, 1.4], "range_without_RPBE": [0.3, 0.2, 0.2]}}, "from_the_gas": {"about": "Of an ideal gas that is trapped at every collision, and then either leaves or takes this step, on 15 sites a nm².", "collisions_per_site_and_s_at_10_Pa": [5000.0, 4500.0, 4200.0], "log10_chance_per_collision": {"rev-vdW-DF2": [0.0, 0.0, 0.0], "r²SCAN+rVV10": [0.0, 0.0, 0.0], "optB88-vdW": [0.0, 0.0, 0.0], "RPBE": [0.0, 0.0, -0.1], "range": [0.0, 0.0, 0.1], "range_without_RPBE": [0.0, 0.0, 0.0]}}}, "in_rev-vdW-DF2": {"apart": {"Ru(chd)(CO)3*": "Ru to 3 Ru; C to 3 Ru (×3); O to 1 Ru (×3)", "Ru(chd)(CO)2*": "Ru to 3 Ru; C to 3 Ru (×2); O to 1 Ru (×2)", "CO*": "C to 1 Ru"}, "along_the_path": {"before": {"eV_against_the_top_on_the_structures_mesh": -0.08, "parting_Ru1–C20_Å": 2.17, "bonded": "Ru to 3 Ru; C to 3 Ru (×2); O to 1 Ru (×2); C to 1 Ru"}, "top": {"eV_against_the_top_on_the_structures_mesh": 0.0, "parting_Ru1–C20_Å": 2.72, "bonded": "Ru to 3 Ru; C to 3 Ru (×2); O to 1 Ru (×2); C to 2 Ru"}, "after": {"eV_against_the_top_on_the_structures_mesh": -0.15, "parting_Ru1–C20_Å": 3.25, "bonded": "Ru to 3 Ru; C to 3 Ru (×3); O to 1 Ru (×2)"}}, "at_the_top": {"bonds_to_the_slab_Å": {"Ru1–Ru(s)": [2.6, 2.77, 3.07], "C16–Ru(s)": [2.13, 2.15, 2.36], "O17–Ru(s)": [2.15], "C18–Ru(s)": [2.09, 2.35, 2.46], "O19–Ru(s)": [2.17], "C20–Ru(s)": [1.89, 2.44]}, "own_bonds_Å": {"Ru1–C2": 2.22, "Ru1–C4": 2.16, "C2–C4": 1.43, "Ru1–C6": 2.23, "C4–C6": 1.43, "C6–C8": 1.51, "C8–C11": 1.54, "Ru1–C14": 2.3, "C2–C14": 1.42, "C11–C14": 1.51, "Ru1–C16": 2.07, "C16–O17": 1.27, "Ru1–C18": 1.98, "C18–O19": 1.25, "C20–O21": 1.18}, "bader_charge_e": -1.14, "bader_charges_e": {"Ru1": 0.61, "C2": -0.1, "C4": -0.1, "C6": -0.07, "C8": 0.06, "C11": 0.06, "C14": -0.1, "C16": 0.34, "O17": -1.06, "C18": 0.44, "O19": -1.08, "C20": 0.69, "O21": -1.12}, "work_function_eV": {"clean": 5.29, "with_it": 4.67}, "d_band_centre_of_the_bonded_atoms_when_clean_eV": -1.46, "largest_move_of_a_slab_atom_Å": 0.16, "wavenumbers_cm-1": "64i 49 55 71 91 102 139 156 164 166 215 233 261 281 313 323 339 347 360 368 381 410 441 445 462 533 534 549 602 777 813 838 854 884 922 930 983 1000 1011 1060 1111 1129 1165 1216 1262 1302 1305 1327 1391 1403 1417 1419 1449 1458 1781 2907 2920 2970 3020 3060 3061 3091 3109", "structure_Å": "Ru1 0.00 0.00 2.33; C2 0.20 0.97 4.31; H3 0.14 2.06 4.33; C4 -0.97 0.16 4.24; H5 -1.97 0.60 4.26; C6 -0.73 -1.23 4.04; H7 -1.58 -1.85 3.78; C8 0.39 -1.88 4.82; H9 0.54 -2.91 4.48; H10 0.08 -1.93 5.88; C11 1.69 -1.07 4.68; H12 2.42 -1.60 4.04; H13 2.19 -0.94 5.66; C14 1.43 0.30 4.10; H15 2.31 0.91 3.89; C16 -1.93 -0.04 1.56; O17 -2.98 -0.52 2.07; C18 0.85 -1.68 1.71; O19 0.91 -2.86 2.12; C20 1.16 2.39 1.74; O21 1.54 3.03 2.66; Ru(s) -0.74 -0.90 -0.01; Ru(s) 1.95 -0.87 0.12; Ru(s) 0.66 1.55 0.12; Ru(s) -3.49 -0.90 0.02; Ru(s) -2.08 1.49 0.09; Ru(s) 0.63 -3.29 0.01; Ru(s) 2.01 3.88 0.00"}}, "notes": ["Whatever has over nine atoms other than H is in a wider cell than the rest. Each energy is taken against its own cell's clean slab."], "run_times": ["a search for a fragment's poses with the learned potential PET-MAD (121 atoms): 662 s on 16 vCPUs (AMD EPYC).", "a search for a step's saddles with the learned potential PET-MAD, 2 runs (121 atoms): 1,128 to 1,404 s each on 16 vCPUs (AMD EPYC).", "rev-vdW-DF2 search for a saddle and its ends in our DFT code, with the learned potential PET-MAD choosing the steps, 2 runs (121 atoms): 845 to 1,902 s each on 16 vCPUs (AMD EPYC).", "rev-vdW-DF2 relaxation of a slab in our DFT code (100 atoms): 82 s on 16 vCPUs (AMD EPYC).", "rev-vdW-DF2 single point on a slab in our DFT code, with a search for lower electronic states, 3 runs (100 to 121 atoms): 47 to 786 s each on 16 vCPUs (AMD EPYC).", "r²SCAN+rVV10 single point on a slab in our DFT code, with a search for lower electronic states, 2 runs (100 to 121 atoms): 266 to 555 s each on 16 vCPUs (AMD EPYC).", "optB88-vdW single point on a slab in our DFT code, with a search for lower electronic states, 2 runs (100 to 121 atoms): 78 to 165 s each on 16 vCPUs (AMD EPYC).", "RPBE single point on a slab in our DFT code, with a search for lower electronic states, 2 runs (100 to 121 atoms): 54 to 92 s each on 16 vCPUs (AMD EPYC).", "searches for saddles and their ends with a learned potential, and not DFT (121 atoms): 27 s on one shared H100.", "rev-vdW-DF2 force constants of an adsorbate by finite differences in our DFT code, 4 runs (121 atoms): 881 to 1,182 s each on 16 vCPUs (AMD EPYC)."]}